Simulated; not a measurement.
{"material": "amorphous Dy₀.₈Al₀.₂O₁.₅ on monolayer MoS₂", "family": "amorphous insulators on monolayer channels", "design": {"channel": "MoS2", "host": "Dy", "guest": "Al", "share": 0.2, "nitrogen": 0}, "what": "one cell of amorphous Dy₀.₈Al₀.₂O₁.₅", "formula": "Al8Dy32O60", "method": "Quenched from the melt with the learned potential PET-MAD, which also gave the vibrations, and relaxed with its cell in r²SCAN (our DFT code). The gap with vibrations is from one snapshot, so its difference from the gap at rest is noisy. A gap is at Γ. It passes over one filled level for every 20 anions, and up to as many empty ones that are spread over fewer than ten atoms. The optical permittivity is from r²SCAN in VASP.", "check_against_measurements": {"summary": "This method failed its check, against 20 barriers for holes by photoemission on MoS₂ and WS₂ of one or more layers. A change of insulator was 1.31 eV off (root mean square), where 0.5 was allowed and predicting no change gives 1.28. The values were 1.0 eV off, and the worst, one each of TiO₂ and ZnO, 2.5 eV. Three changes of channel on silica were 0.95 eV off, against 0.57. Six conduction edges by internal photoemission were from 0.4 eV too low to 1.4 eV too high. These figures are from before hydrogen was tethered to the anions in the melt. The channel's gap, which the barrier for electrons subtracts, is unchecked, as are the density, the permittivity and the bonds.", "properties": {}}, "known_limit": "Where our DFT code holds a lanthanide's 4f shell in the core, it uses pslibrary's PAW files with an added f projector. That projector was set by agreement with VASP, so a repeat in VASP isn't wholly independent.", "caveats": ["The learned potential treated Dy as Y. DFT has Dy with its 4f shell in the core, so the edges leave out any 4f levels.", "By our own rule, a cell is partly crystallised if its cations' strongest Bragg peak is over half a perfect crystal's. Glassy ones have 0.15 to 0.4 of it, and some lie between.", "The hybrid's gaps of these glasses can miss those of real films by about 2 eV either way. Silica's is 9.9 eV against a measured 8.9 (Afanas'ev and Stesmans, 2000)."], "quench_ps": 13.8, "partly_crystallised": false, "density_g_cm3": 7.407, "optical_permittivity_zz": 3.599, "gap_ev": {"r2scan": 4.07, "hse06": 5.06, "dielectric_dependent_pbe0": 6.045, "dielectric_dependent_pbe0_with_vibrations": 5.866}, "cations": {"Al": {"anions_around": 4.375, "median_bond_angstrom": 1.787}, "Dy": {"anions_around": 6.312, "median_bond_angstrom": 2.292}}, "largest_force_left_ev_angstrom": 0.048, "structure_from_learned_potential": {"lattice_angstrom": [[11.357, 0.0, 0.0], [0.0, 11.357, 0.0], [0.0, 0.0, 11.357]], "sites_fractional": [["O", 0.2729, 0.3017, 0.5334], ["Dy", 0.3691, 0.8818, 0.5606], ["O", 0.121, 0.3611, 0.7251], ["O", 0.0245, 0.5209, 0.5129], ["Dy", 0.5775, 0.8409, 0.3276], ["Dy", 0.3548, 0.6351, 0.3463], ["O", 0.2458, 0.5639, 0.4953], ["Dy", 0.2952, 0.3249, 0.1378], ["O", 0.0057, 0.446, 0.2742], ["O", 0.1541, 0.9529, 0.2606], ["Dy", 0.6011, 0.3547, 0.6142], ["O", 0.268, 0.4828, 0.249], ["Dy", 0.9778, 0.9961, 0.879], ["O", 0.4698, 0.7402, 0.4681], ["O", 0.3944, 0.7942, 0.2333], ["Al", 0.8852, 0.7627, 0.9723], ["Dy", 0.9477, 0.394, 0.6427], ["Dy", 0.3647, 0.1824, 0.4073], ["O", 0.912, 0.8893, 0.0611], ["Dy", 0.7142, 0.9246, 0.7412], ["O", 0.2435, 0.6953, 0.0561], ["O", 0.5955, 0.1399, 0.7049], ["Dy", 0.9261, 0.6948, 0.6937], ["Al", 0.1434, 0.9379, 0.4188], ["O", 0.7899, 0.2829, 0.5867], ["O", 0.3869, 0.885, 0.0154], ["O", 0.0155, 0.6821, 0.9766], ["O", 0.5941, 0.8549, 0.8783], ["O", 0.3047, 0.5476, 0.8412], ["Dy", 0.5687, 0.2564, 0.0802], ["Dy", 0.1016, 0.8209, 0.1162], ["O", 0.4566, 0.998, 0.3899], ["Al", 0.6104, 0.7126, 0.9275], ["O", 0.2637, 0.0925, 0.0649], ["O", 0.8499, 0.5362, 0.7311], ["O", 0.3793, 0.7565, 0.7076], ["O", 0.2101, 0.2365, 0.2895], ["O", 0.383, 0.0078, 0.8231], ["O", 0.8965, 0.3318, 0.8402], ["Dy", 0.9246, 0.6001, 0.3624], ["Dy", 0.6105, 0.0675, 0.5169], ["Dy", 0.4463, 0.1976, 0.8159], ["Al", 0.2548, 0.035, 0.9176], ["O", 0.0002, 0.9833, 0.4562], ["O", 0.7171, 0.9745, 0.3776], ["O", 0.9343, 0.1846, 0.2828], ["Dy", 0.8974, 0.1476, 0.4664], ["O", 0.8651, 0.4839, 0.0758], ["Dy", 0.5643, 0.7016, 0.6379], ["Dy", 0.0682, 0.5377, 0.1076], ["O", 0.4427, 0.2038, 0.2162], ["O", 0.5944, 0.9292, 0.1565], ["O", 0.2388, 0.0363, 0.508], ["O", 0.4348, 0.3755, 0.721], ["O", 0.2062, 0.798, 0.4645], ["O", 0.5309, 0.2397, 0.4811], ["O", 0.6197, 0.442, 0.042], ["Dy", 0.0718, 0.2715, 0.8953], ["Al", 0.1286, 0.6704, 0.5312], ["O", 0.2272, 0.1619, 0.8246], ["O", 0.1553, 0.9131, 0.9103], ["O", 0.8795, 0.8258, 0.8284], ["Al", 0.6538, 0.5735, 0.3963], ["O", 0.0326, 0.2657, 0.5123], ["O", 0.7406, 0.708, 0.3713], ["Dy", 0.409, 0.0073, 0.1754], ["O", 0.5435, 0.5943, 0.2893], ["Al", 0.386, 0.7471, 0.0867], ["Dy", 0.0899, 0.1241, 0.1868], ["O", 0.5386, 0.0896, 0.982], ["Dy", 0.8537, 0.3409, 0.2073], ["O", 0.9907, 0.1305, 0.7422], ["O", 0.0099, 0.1261, 0.0125], ["O", 0.7477, 0.6933, 0.999], ["Dy", 0.1484, 0.3955, 0.4], ["O", 0.413, 0.3167, 0.9759], ["O", 0.7563, 0.7716, 0.6279], ["Dy", 0.2694, 0.4624, 0.6684], ["O", 0.5065, 0.6636, 0.0319], ["Dy", 0.678, 0.5776, 0.1475], ["O", 0.0311, 0.6886, 0.2314], ["O", 0.5586, 0.9071, 0.6145], ["O", 0.7549, 0.481, 0.3147], ["O", 0.125, 0.676, 0.6892], ["O", 0.7417, 0.2016, 0.1249], ["Dy", 0.1541, 0.1747, 0.6338], ["Dy", 0.748, 0.0184, 0.0815], ["Dy", 0.4741, 0.4782, 0.8905], ["Dy", 0.7759, 0.4678, 0.8942], ["O", 0.1288, 0.3608, 0.0534], ["Al", 0.4876, 0.9546, 0.9225], ["O", 0.7824, 0.0409, 0.8888], ["O", 0.9799, 0.7346, 0.5033], ["O", 0.7937, 0.0278, 0.5998], ["O", 0.6126, 0.5345, 0.5374], ["Dy", 0.8394, 0.8675, 0.4761], ["Dy", 0.7804, 0.1935, 0.7673], ["O", 0.6053, 0.6091, 0.8146], ["Dy", 0.2392, 0.7249, 0.8376], ["O", 0.6475, 0.3402, 0.8216]]}, "structure_after_r2scan": {"lattice_angstrom": [[11.387, 0.085, 0.351], [0.085, 11.341, -0.135], [0.351, -0.135, 11.08]], "sites_fractional": [["O", 0.2856, 0.2921, 0.5222], ["Dy", 0.363, 0.889, 0.569], ["O", 0.1267, 0.3653, 0.7158], ["O", 0.0455, 0.5265, 0.5023], ["Dy", 0.5748, 0.8414, 0.321], ["Dy", 0.3629, 0.6438, 0.3524], ["O", 0.2599, 0.5654, 0.5029], ["Dy", 0.3191, 0.3233, 0.1273], ["O", 0.0143, 0.442, 0.2714], ["O", 0.1405, 0.9481, 0.26], ["Dy", 0.6083, 0.3511, 0.6061], ["O", 0.3058, 0.476, 0.2581], ["Dy", 0.9492, 0.0226, 0.9068], ["O", 0.4763, 0.75, 0.4818], ["O", 0.3992, 0.7998, 0.2164], ["Al", 0.8642, 0.779, 0.9959], ["Dy", 0.9599, 0.4083, 0.636], ["Dy", 0.3845, 0.1677, 0.3855], ["O", 0.9011, 0.8996, 0.0923], ["Dy", 0.6902, 0.9588, 0.7842], ["O", 0.224, 0.6837, 0.0631], ["O", 0.602, 0.1588, 0.7041], ["Dy", 0.9287, 0.7247, 0.7233], ["Al", 0.1442, 0.9318, 0.4192], ["O", 0.804, 0.2983, 0.5754], ["O", 0.3653, 0.8468, 0.9694], ["O", 0.9931, 0.6914, 0.9699], ["O", 0.5795, 0.8208, 0.8568], ["O", 0.3152, 0.5468, 0.835], ["Dy", 0.6081, 0.2225, 0.0203], ["Dy", 0.0884, 0.825, 0.1174], ["O", 0.4702, 0.9879, 0.4196], ["Al", 0.6051, 0.6986, 0.9358], ["O", 0.2575, 0.0791, 0.0483], ["O", 0.8649, 0.5577, 0.7274], ["O", 0.3893, 0.768, 0.7332], ["O", 0.2238, 0.235, 0.2778], ["O", 0.3277, 0.9887, 0.7751], ["O", 0.9047, 0.3465, 0.8264], ["Dy", 0.924, 0.5996, 0.3726], ["Dy", 0.6111, 0.0628, 0.5289], ["Dy", 0.425, 0.1775, 0.7983], ["Al", 0.2263, 0.0314, 0.9006], ["O", 0.0039, 0.979, 0.4758], ["O", 0.7293, 0.9746, 0.3748], ["O", 0.9219, 0.1577, 0.281], ["Dy", 0.9054, 0.1454, 0.4751], ["O", 0.867, 0.4716, 0.0733], ["Dy", 0.5776, 0.7117, 0.6568], ["Dy", 0.0569, 0.5408, 0.098], ["O", 0.454, 0.1761, 0.1807], ["O", 0.6116, 0.9445, 0.1572], ["O", 0.24, 0.033, 0.4939], ["O", 0.441, 0.362, 0.7165], ["O", 0.209, 0.7913, 0.4599], ["O", 0.5429, 0.2292, 0.4702], ["O", 0.6176, 0.4205, 0.0377], ["Dy", 0.0721, 0.2887, 0.8965], ["Al", 0.1292, 0.6671, 0.5365], ["O", 0.2157, 0.1703, 0.8235], ["O", 0.1198, 0.92, 0.9215], ["O", 0.8495, 0.8572, 0.8612], ["Al", 0.656, 0.5858, 0.4067], ["O", 0.0433, 0.2649, 0.503], ["O", 0.7428, 0.7161, 0.3964], ["Dy", 0.4335, 0.9958, 0.1004], ["O", 0.5544, 0.6141, 0.2968], ["Al", 0.3706, 0.732, 0.0768], ["Dy", 0.1053, 0.1233, 0.187], ["O", 0.5064, 0.0403, 0.9156], ["Dy", 0.8599, 0.3357, 0.2145], ["O", 0.9879, 0.1307, 0.7481], ["O", 0.0013, 0.1589, 0.0308], ["O", 0.7361, 0.6899, 0.0154], ["Dy", 0.17, 0.3974, 0.393], ["O", 0.4323, 0.2911, 0.9578], ["O", 0.7528, 0.7961, 0.6545], ["Dy", 0.2847, 0.4544, 0.6629], ["O", 0.4939, 0.6403, 0.0327], ["Dy", 0.6747, 0.5522, 0.1487], ["O", 0.0122, 0.6894, 0.2307], ["O", 0.5345, 0.9304, 0.6635], ["O", 0.758, 0.4866, 0.3206], ["O", 0.1247, 0.6866, 0.6967], ["O", 0.7247, 0.2155, 0.1615], ["Dy", 0.1557, 0.1734, 0.6249], ["Dy", 0.7763, 0.0358, 0.1907], ["Dy", 0.4837, 0.4634, 0.8851], ["Dy", 0.7805, 0.4798, 0.8872], ["O", 0.157, 0.3787, 0.0416], ["Al", 0.443, 0.8951, 0.8261], ["O", 0.7598, 0.0966, 0.9151], ["O", 0.9779, 0.7346, 0.5206], ["O", 0.7893, 0.036, 0.6121], ["O", 0.608, 0.539, 0.5477], ["Dy", 0.8399, 0.8681, 0.4943], ["Dy", 0.7919, 0.2073, 0.7541], ["O", 0.6186, 0.5928, 0.8186], ["Dy", 0.2339, 0.7178, 0.8488], ["O", 0.6624, 0.3505, 0.814]]}, "run_times": ["r²SCAN and HSE06 on the channel in our DFT code, 2 runs (3 to 12 atoms): 8 to 30 s each on 16 vCPUs (AMD EPYC, Intel Xeon).", "melt, quench and vibrations of the glass with PET-MAD, 6 runs (100 atoms): 2,158 to 2,478 s each on 4 vCPUs (AMD EPYC).", "r²SCAN relaxation of the glass in our DFT code, 6 runs (100 atoms): 211 to 619 s each on 16 vCPUs (AMD EPYC).", "levels of the glass in our DFT code, once with HSE06 and twice with dielectric-dependent PBE0, 6 runs (100 atoms): 226 to 355 s each on 16 vCPUs (AMD EPYC, Intel Xeon).", "melt and quench of the film with PET-MAD, 16 runs (122 atoms): 1,691 to 2,180 s each on 4 vCPUs (AMD EPYC).", "relaxation of the sheet on the film with PET-MAD and D3, 16 runs (158 atoms): 403 to 738 s each on 4 vCPUs (AMD EPYC).", "r²SCAN+rVV10 relaxation of the stack in our DFT code, 15 runs (158 atoms): 76 to 154 s each on 16 vCPUs (AMD EPYC, Intel Xeon).", "r²SCAN+rVV10 relaxation of the stack in our DFT code, with no result as it stopped with an error, 2 runs: 87 to 173 s each on 16 vCPUs (AMD EPYC)."]}